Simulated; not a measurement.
{"formula": "BaMo3O10", "space_group": "P2_1/c", "property": "relaxed structure and formation energy", "method": {"name": "r²SCAN", "program": "dft", "known_error": "On oxides and halides in our tests, it missed measured formation enthalpies by 0.07 eV per atom and volumes by 1% on average. Its competing phases and elements may have used any of our builds. Put on one zero, their energies agreed within 0.13 meV per atom in nine of ten, but about one magnetic run in fifty ended in another state."}, "notes": ["The hull is built from a list of measured and predicted phases of these elements, in the same method. Most of those were relaxed by a learned potential and then loosely by DFT, which in a few left the potential's cell as it was.", "In our tests the cohesive energies of 22 transition metals missed by 0.4 eV per atom on average, and a compound carries its elements' errors in proportion.", "A label such as Mo1 counts that element's sites, in the structure's order.", "The formation energy is relative to bcc Ba, bcc Mo and O₂ molecules.", "The gap in r²SCAN is typically 20 to 30% too narrow, by our tests."], "values": {"formation_energy_eV_per_atom": -2.359, "energy_above_hull_meV_per_atom": 6, "cohesive_energy_eV_per_atom": 5.74, "band_gap_eV": 2.75, "gap_is_direct": false, "least_direct_gap_eV": 2.79, "density_g_per_cm3": 5.0, "volume_Å3_per_atom": 13.87, "magnetic_order": "none", "dimensions_of_bonding": 3, "is_polar": false, "nearest_neighbours_Å": {"Mo–O": 1.7, "Ba–O": 2.66}, "neighbours": {"Ba": "10 O at 2.66 to 3.24 Å [1 more O at 3.46 Å]", "Mo1": "6 O (5 at 1.70 to 2.09 and 1 at 2.44 Å) [MoO₆ octahedron, uneven bonds, angles 74 to 104°]", "Mo2": "6 O (3 at 1.73 to 1.84 and 3 at 2.08 to 2.18 Å) [MoO₆ octahedron, uneven bonds, angles 71 to 106°]", "Mo3": "6 O (4 at 1.71 to 1.91 and 2 at 2.19 to 2.44 Å) [MoO₆ octahedron, uneven bonds, angles 73 to 106°]", "O1 and O2": "1 Mo at 1.73 Å and 2 Ba at 2.84 to 2.98 Å", "O3 and O4": "1 Mo at 1.70 to 1.71 Å and 1 Ba at 2.66 to 2.73 Å", "O5": "2 Mo at 1.78 and 2.12 Å (119° apart)", "O6": "2 Mo at 1.84 and 1.94 Å (164° apart) and 1 Ba at 3.24 Å", "O7": "3 Mo (1 at 1.92, 1 at 2.08 and 1 at 2.19 Å)", "O8": "2 Mo at 1.86 and 2.09 Å (109° apart) and 1 Ba at 2.84 Å", "O9": "3 Mo (1 at 1.91, 1 at 2.18 and 1 at 2.44 Å) and 1 Ba at 2.87 Å", "O10": "2 Mo at 1.75 and 2.44 Å (173° apart) and 1 Ba at 3.19 Å"}, "shortest_distances_of_other_pairs_Å": {"Mo–Mo": 3.23, "Ba–Mo": 3.76}, "lowest_mixture_of_other_formulas": [{"formula": "MoO3", "space_group": "P2_1/c", "share_of_atoms": 0.571, "formation_energy_eV_per_atom": -2.069, "structure_is_from": "the Materials Project"}, {"formula": "BaMoO4", "space_group": "I4_1/a", "share_of_atoms": 0.429, "formation_energy_eV_per_atom": -2.761, "structure_is_from": "the Materials Project"}], "energy_above_that_mixture_meV_per_atom": 6}, "structure": {"cell": {"a": 7.064, "b": 7.571, "c": 15.137, "beta": 106.35}, "sites": [["Ba", "4e", 0.1779, 0.1278, 0.3165], ["Mo", "4e", 0.2818, 0.137, 0.6002], ["Mo", "4e", 0.3296, 0.6473, 0.6348], ["Mo", "4e", 0.3479, 0.6276, 0.4148], ["O", "4e", 0.1069, 0.1468, 0.6607], ["O", "4e", 0.111, 0.6113, 0.6617], ["O", "4e", 0.1466, 0.1297, 0.4877], ["O", "4e", 0.189, 0.6152, 0.3066], ["O", "4e", 0.1961, 0.6359, 0.4909], ["O", "4e", 0.3439, 0.6128, 0.1195], ["O", "4e", 0.3663, 0.1205, 0.1149], ["O", "4e", 0.4332, 0.6394, 0.9157], ["O", "4e", 0.4318, 0.1128, 0.929], ["O", "4e", 0.4954, 0.135, 0.7577]], "relaxed_in": "r²SCAN", "before_relaxation": {"source": "a calculated one from the Alexandria database", "space_group": "P2_1/c", "cell": {"a": 7.329, "b": 7.692, "c": 15.399, "beta": 106.46}, "sites": [["Ba", "4e", 0.165, 0.1359, 0.3175], ["Mo", "4e", 0.2897, 0.1365, 0.604], ["Mo", "4e", 0.3376, 0.6456, 0.6353], ["Mo", "4e", 0.3518, 0.6274, 0.4161], ["O", "4e", 0.1116, 0.1543, 0.6605], ["O", "4e", 0.1296, 0.6091, 0.6684], ["O", "4e", 0.16, 0.1322, 0.4905], ["O", "4e", 0.1855, 0.6052, 0.3105], ["O", "4e", 0.2047, 0.6408, 0.4935], ["O", "4e", 0.3407, 0.6111, 0.1216], ["O", "4e", 0.3748, 0.1171, 0.1155], ["O", "4e", 0.4285, 0.6388, 0.909], ["O", "4e", 0.4321, 0.1156, 0.9313], ["O", "4e", 0.4821, 0.1429, 0.7592]]}}, "notes_on_the_results": {"notes": ["DFT reaches this structure both by itself and after a learned potential has taken the relaxation's first steps. No distortion of lower symmetry was looked for, except any that an order of spins or orbitals brings, so the crystal may be unstable against one.", "Through its 10 O, Ba shares a face with 1 Mo, edges with 2 Ba and 2 Mo, and corners with 8 Mo. Through its 6 O, Mo1 shares edges with 2 Ba and 1 Mo, and corners with 2 Ba and 3 Mo (Mo–O–Mo 154 to 173°). Through its 6 O, Mo2 shares a face with 1 Ba, edges with 2 Mo, and corners with 2 Ba and 3 Mo (Mo–O–Mo 154 to 173°). Through its 6 O, Mo3 shares edges with 4 Mo, and corners with 4 Ba.", "The MoO₃ in the mixture lies 28 meV per atom below a measured form, which is in space group Pnma (COD 9014987).", "No other structure of this formula was found to lie lower.", "The relaxed crystal is itself among the listed phases, one from the Materials Project, and the Materials Project or the COD lists a sample in its space group.", "No moments survive from a start with parallel spins.", "The band gap is indirect, from the zone-boundary point k = (0.5, 0, 0) to Γ. The least direct gap lies at Γ. Here k is in the reciprocal axes of the conventional cell."]}, "run_times": {"relaxation_and_ground_state": ["The learned potential PET-MAD, first guess at the structure, which DFT may not use (56 atoms): 22 s on 4 vCPUs (AMD EPYC).", "r²SCAN single point, 3 runs (56 atoms): from 20 s (18 k-points, spin-polarised) to 23 s (48 k-points) on 16 vCPUs (AMD EPYC), summing to 64 s.", "r²SCAN relaxation, 2 runs (56 atoms): 25 s (18 k-points, 9 steps) and 38 s (12 k-points, 13 steps) on 16 vCPUs (AMD EPYC).", "r²SCAN single point with band energies, 2 runs (56 atoms, 18 k-points): 18 s (bands at 10 k-points) and 38 s (bands at 59 k-points) on 16 vCPUs (AMD EPYC).", "Together these used 50 vCPU-minutes."]}}